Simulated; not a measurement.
{"formula": "CsGeI3", "space_group": "R3m", "property": "relaxed structure and ground state", "method": {"name": "B3LYP", "program": "dft", "in_general": "The crystal is relaxed with density functional theory in a plane-wave PAW code, using B3LYP, a hybrid functional that was fitted to molecules, with a fifth of exact exchange, with spin. DFT starts from a learned potential's guess (PET-MAD or PET-OMat) where that lies near the starting structure, and from the starting structure too where the guess goes far. A few collinear magnetic orders are tried wherever a moment survives, and the relaxation keeps the starting symmetry unless such an order lowers it. All this is at 0 K, for perfectly ordered crystals, without zero-point energy, spin–orbit coupling, a Hubbard U or long-range dispersion forces. Here r²SCAN relaxes each crystal first and searches its magnetic orders. B3LYP then relaxes it again on a coarser k-mesh, and its energy is corrected to the usual mesh by the change that r²SCAN shows between the two. In HSE06, where we tested it, that leaves an error of about 2 meV per atom in an insulator, and up to 20 in a metal. Where both functionals give a crystal no moments and a gap of over 0.15 eV, and r²SCAN shows that the coarser mesh displaces its structure, that is corrected in the same way.", "caveats": ["Spin–orbit coupling, which is left out, may narrow this gap. In our tests on 207 iodides, pooled over methods from PBE and r²SCAN to hybrids and G₀W₀, it took 0.2 eV off the gap in the median, and up to 0.5."]}, "values": {"volume_Å3_per_atom": 50.96, "density_g_per_cm3": 3.82, "formation_energy_eV_per_atom": -0.95, "band_gap_eV": 2.55, "least_direct_gap_eV": 2.55, "magnetic_order": "none"}, "structure": {"cell": {"a": 8.666, "c": 11.752}, "sites": [["Cs", "3a", 0, 0, 0], ["Ge", "3a", 0, 0, 0.5028], ["I", "9b", 0.1613, 0.8387, 0.3867]], "relaxed_in": "B3LYP", "starting_structure": "a measured one from the Crystallography Open Database", "before_relaxation": {"space_group": "R3m", "cell": {"a": 8.358, "c": 10.61}, "sites": [["Cs", "3a", 0, 0, 0], ["Ge", "3a", 0, 0, 0.4706], ["I", "9b", 0.1639, 0.8361, 0.3391]]}}, "measured": ["Measured at an unlisted temperature: a = 8.358 Å and c = 10.610 Å (Stoumpos et al., Journal of the American Chemical Society, 2015; COD 4123710). The relaxed volume is 19.1% larger. In the measured cell, the relaxed fractional coordinates put every atom within 0.38 Å of its measured place. One Cs atom's nearest neighbours in the measured crystal include I at 4.31 Å, and in the relaxed one those two lie 5.15 Å apart."], "notes_on_the_results": {"notes": ["Relaxed CsGeI₃: space group R3m, 5 atoms in the primitive cell, 50.96 Å³ per atom, 3.82 g/cm³", "Neighbours: Cs has 9 I (3 at 4.18 and 6 at 4.38 Å) [3 more I at 5.15 Å]. Ge has 3 I at 2.78 Å [GeI₃ trigonal pyramid]. I has 1 Ge at 2.78 Å and 3 Cs (1 at 4.18 and 2 at 4.38 Å).", "Formation energy: −0.950 eV per atom, from bcc Cs (space group Im-3m), Ge (space group Fd-3m) and solid I₂ (space group Cmce).", "Magnetism: no moments.", "r²SCAN had relaxed the crystal to 44.56 Å³ per atom. On B3LYP's coarser k-mesh, r²SCAN has false forces of up to 0.10 eV/Å and a false stress of up to 0.17 GPa, which couldn't be corrected for. So the structure is less sure than usual.", "Band gap (B3LYP): 2.55 eV, direct, at the zone-boundary point k = (0, 0, 1.5). Spin–orbit coupling, which is left out, may narrow this gap. In our tests on 207 iodides, pooled over methods from PBE and r²SCAN to hybrids and G₀W₀, it took 0.2 eV off the gap in the median, and up to 0.5. On this structure r²SCAN's gap is 1.74 eV, and direct. Here k is in the reciprocal axes of the conventional cell."]}, "run_times": {"this_calculation": ["r²SCAN single point, 5 runs (5 atoms): from 4 s (3×3×3 k-mesh) to 19 s (6×6×6 k-mesh) on 4 vCPUs (Intel Xeon), summing to 59 s.", "r²SCAN relaxation, 4 runs (5 atoms): from 55 s (3×3×3 k-mesh, 10 steps) to 2.8 min (6×6×6 k-mesh, 12 steps) on 4 vCPUs (Intel Xeon), summing to 7.0 min.", "B3LYP relaxation, 2 runs (5 atoms, 3×3×3 k-mesh): 92 s (2 steps) and 4.4 min (13 steps) on 16 vCPUs.", "B3LYP single point, 2 runs (5 atoms): 32 s (3×3×3 k-mesh) and 42 s (50 k-points) on 16 vCPUs (AMD EPYC).", "r²SCAN single point with band energies, 2 runs (5 atoms, 50 k-points): 9 s (bands at 3 k-points) and 24 s (bands at 43 k-points) on 4 vCPUs (Intel Xeon).", "Together these used 2.5 vCPU-hours."]}}